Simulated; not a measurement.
{"formula": "Be3Al2Si6O18", "space_group": "P6/mcc", "property": "the elastic constants, and the bulk, shear and Young's moduli", "method": {"name": "small strains, starting from the crystal as relaxed in revTPSS", "program": "VASP 6.6.1", "run_in": "revTPSS", "as_run": ["VASP strained the relaxed crystal, in revTPSS."], "in_general": "The cell is strained slightly along each independent direction, its atoms are relaxed, and the elastic constants are read from the stresses, in the ground state's own method and magnetic order. The moduli are Hill's means for a dense polycrystal at 0 K. They say how a perfect crystal gives at first, and nothing of when it yields or breaks. Our DFT code, VASP or ABINIT gives the forces and stresses, and our own scripts fit the constants to them. Outside our DFT code they also relax the atoms, and they correct VASP's stress for its cutoff."}, "notes": ["VASP strained the relaxed crystal, in revTPSS."], "values": {"bulk_modulus_in_GPa": 176, "shear_modulus_in_GPa": 73, "Young's_modulus_in_GPa": 193}, "structure": {"cell": {"a": 9.263, "c": 9.276}, "sites": [["Be", "6f", 0.5, 0, 0.25], ["Al", "4c", "1/3", "2/3", 0.25], ["Si", "12l", 0.1159, 0.3886, 0], ["O", "12l", 0.0738, 0.7632, 0], ["O", "24m", 0.1455, 0.4993, 0.1456]], "relaxed_in": "revTPSS", "starting_structure": "a measured one from the Crystallography Open Database"}, "notes_on_the_results": {"notes": ["Elastic constants in GPa (atoms relaxed under strains of about 1%, x along a and y in the plane of a and b): C₁₁ = 292, C₁₂ = 125, C₁₃ = 118, C₃₃ = 274, C₄₄ = 61.0.", "A polycrystal, by Hill's mean: bulk modulus 176 GPa, shear modulus 73.4 GPa, Young's modulus 193 GPa, Poisson's ratio 0.32."]}, "run_times": {"this_calculation": ["The learned potential PET-OMat, finite-difference Hessian to precondition DFT's relaxation, 5 runs (58 atoms): 13 to 23 s each on 4 vCPUs (AMD EPYC), summing to 85 s.", "VASP, revTPSS relaxation in a fixed cell for the elastic constants, 3 runs (58 atoms, 4×4×4 k-mesh): from 13 min (2 steps) to 26 min (3 steps) on 16 vCPUs, summing to 65 min.", "VASP, revTPSS relaxation in a fixed cell for the elastic constants, 2 runs (58 atoms, 4×4×4 k-mesh, 3 steps): 19 to 32 min each on 32 vCPUs (Intel Xeon).", "Together these used 45 vCPU-hours."]}}